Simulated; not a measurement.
{"formula": "La2CoRuO8", "space_group": "P-1", "property": "magnetic ordering temperature, exchange couplings and magnons", "method": {"name": "r²SCAN+U (U = 2.3 eV on Co) fit to collinear orders' energies, with a classical Monte Carlo", "program": "The DFT code and UppASD 6.0.2", "known_error": "On oxides and fluorides with a U it was mostly too low, and came within a quarter of the measured ordering temperature for 7 of 9 in our first test but only 1 of 11 in a second, where it gave 0.1 to 2 times the measured one, and it was far too high for a ferromagnetic iodide."}, "notes": ["The couplings are from the energies of collinear orders, with the relaxed crystal held. 22 runs were made, in cells of up to 24 atoms. The k-meshes have 60 to 120 points.", "The magnons are from linear spin-wave theory without anisotropy.", "The Curie–Weiss temperature is much rougher than an ordering temperature, and can have the wrong sign where couplings compete.", "A coupling's neighbours are the number of such pairs that an atom of its first site has, on average.", "With a U the couplings and magnons may still be too strong. Classical spins order too low, which can hide that in the temperature.", "The remaining notes are on the crystal's structure and ground state.", "r²SCAN+U can choose the wrong magnetic order, or give one to a crystal that really has none."], "caution": "The crystal's structure or ground state is in some doubt; see the notes after the results.", "values": {"neel_temperature_K": 19, "mean_field_temperature_K": 38, "curie_weiss_temperature_K": -28, "model_keeps_the_order": true, "magnon_bandwidth_meV": 29, "fastest_magnon_speed_km_per_s": 3.1, "slowest_magnon_speed_km_per_s": 1.0, "mean_spins_with_what_they_induce_μB": {"Co": 2.0, "Ru": 1.0}, "chief_couplings": [{"pair": "Co–Ru", "distance_Å": 3.47, "neighbours": 2, "spins": "opposed", "J_meV": -3.84}, {"pair": "Co–Ru", "distance_Å": 5.42, "neighbours": 2, "spins": "parallel", "J_meV": -0.18}, {"pair": "Co–Ru", "distance_Å": 6.01, "neighbours": 2, "spins": "opposed", "J_meV": 0.22}, {"pair": "Co–Ru", "distance_Å": 7.17, "neighbours": 2, "spins": "parallel", "J_meV": 0.07}, {"pair": "Co–Co", "distance_Å": 4.29, "neighbours": 2, "spins": "opposed", "J_meV": -0.18}, {"pair": "Co–Co", "distance_Å": 5.21, "neighbours": 2, "spins": "parallel", "J_meV": -0.32}, {"pair": "Co–Co", "distance_Å": 6.43, "neighbours": 2, "spins": "opposed", "J_meV": 0.13}, {"pair": "Co–Co", "distance_Å": 6.94, "neighbours": 2, "spins": "parallel", "J_meV": -0.34}, {"pair": "Ru–Ru", "distance_Å": 4.29, "neighbours": 2, "spins": "opposed", "J_meV": -1.21}, {"pair": "Ru–Ru", "distance_Å": 5.21, "neighbours": 2, "spins": "parallel", "J_meV": 0.88}, {"pair": "Ru–Ru", "distance_Å": 6.43, "neighbours": 2, "spins": "opposed", "J_meV": -0.43}, {"pair": "Ru–Ru", "distance_Å": 6.94, "neighbours": 2, "spins": "parallel", "J_meV": 0.11}]}, "structure": {"cell": {"a": 4.29, "b": 5.206, "c": 6.939, "alpha": 85.26, "beta": 87.86, "gamma": 84.57}, "sites": [["La", "2i", 0.2981, 0.4891, 0.7541], ["Co", "1a", 0, 0, 0], ["Ru", "1b", 0, 0, 0.5], ["O", "2i", 0.1971, 0.0078, 0.7566], ["O", "2i", 0.2062, 0.6817, 0.059], ["O", "2i", 0.1961, 0.2897, 0.3891], ["O", "2i", 0.3158, 0.7794, 0.4297]], "relaxed_in": "r²SCAN+U (U = 2.3 eV on Co)", "starting_structure": "a calculated one from the Alexandria database"}, "ground_state": {"method": "r²SCAN+U", "program": "dft", "energy_above_hull_meV_per_atom": 141, "magnetic_order": "antiferromagnetic"}, "notes_on_the_results": {"notes": ["They are fitted to E = −Σ J e·e over pairs of unit vectors, so a positive J favours parallel spins. There are 12 couplings, out to 7.2 Å, which take in those of longer bonds. The fit has no separate term for 4 bonds within that reach, the shortest at 5.62 Å, so their couplings are either missing or taken in by others. The fit misses the energies by 0.04 meV per spin, where those energies span 9.8 meV per spin.", "All of one atom's couplings add up to: Co +5.82, Ru +12.3 meV. In such a sum each counts as positive where it favours this order. In the model, parallel spins lie 8.9 meV per spin above this order, with the structure held.", "In the model this order is stable against every small turn, so no spiral, canting or other order lies lower.", "With the same couplings, quantum spins that all had one S would have mean-field and Curie–Weiss temperatures (S + 1)/S times as large as these classical ones. But the model's moments differ in size, and if the real spins do too, no such factor holds.", "The remaining notes are on the crystal's structure and ground state.", "The crystal has moments on Ru, which has no U, and in our tests on such compounds the gap in r²SCAN+U was typically a third of HSE06's.", "The ground state leaves out spin–orbit coupling, which is strong on Ru, and can change or remove the moments, and with them the order and any gap."]}, "run_times": {"this_property": ["r²SCAN+U single point, 22 runs (spin-polarised): from 12 s (12 atoms, 120 k-points) to 56 s (24 atoms, 80 k-points) on 16 vCPUs (AMD EPYC), summing to 13 min.", "UppASD, classical Heisenberg Monte Carlo temperature scan with the model's ground state and spin waves (4 spins and 32 couplings per cell, supercells of some thousands of spins): 22 s on 16 vCPUs (AMD EPYC).", "Together these used 3.5 vCPU-hours."]}}